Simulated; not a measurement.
{"layers_of": "CH3C", "formula": "C2H3", "series": "Only the coverage changes.", "face": "HfSi(210)", "about": "Part of a network of reactions for the thermal atomic layer deposition of HfSi on itself. The slab was cut from the crystal at rev-vdW-DF2's lattice (a = 6.878, b = 3.778, c = 5.234 Å), and is 6.0 Å thick, with its lowest 42% of atoms held and Si outermost. In rev-vdW-DF2 it had the lowest surface energy of 39 endings of 9 low-index faces that aren't polar, each in its smallest cell, at chemical potentials midway between those of the film's equilibria with its two neighbouring solids. In rev-vdW-DF2's tests of this slab with Cl, CO and an adatom, a finer k-mesh than the energies' moved an energy of adsorption by up to 0.004 eV (0.2%), a wider cell (where the site was the same) by 0.009 eV (0.5%), and more held layers by 0.07 eV (4.1%), where the percentages are of those energies' mean size.", "method": "Plane-wave PAW DFT in our DFT code. rev-vdW-DF2 made the structures and vibrations, from starts that learned potentials proposed, and r²SCAN+rVV10, optB88-vdW and RPBE are single points on those structures. optB88-vdW is close kin to rev-vdW-DF2, so their agreement shows little. RPBE has no dispersion, so it binds large fragments too weakly, to the slab and to each other. A star marks what is adsorbed. Energies are electronic, with no zero-point energy unless they say so. PET-MAD ran with D3 dispersion. The slab is Hf24Si24, with its lowest 20 atoms held, in a cell of 1.07 nm² by 22.5 Å, with a dipole correction. Its k-mesh is 2×2 shifted for structures and 3×3 for energies, which are extrapolated from a Gaussian smearing of 0.2 eV. Each energy had a search for lower electronic states. rev-vdW-DF2's also tested for a magnet, and the other methods have spin only where it found one. Each layer is the lowest that was found with every copy whole and touching the slab, and with no atom of the slab over about 1.8 Å from its site. It has to repeat with the cell, so an order that doesn't fit is missed. Copies may not come within bonding distance, of about 1.25 single bonds, except by metal, Si or B atoms, or as bare P. Nothing here tests a layer against breaking up, or against a compound of the film.", "known_errors": ["Against 9 binding energies of H, O and small molecules on Ru, Rh and Ir, derived from measurements, the mean absolute error was 0.33 eV (29% of the mean size) in rev-vdW-DF2, 0.49 (43%) in r²SCAN+rVV10, 0.33 (29%) in optB88-vdW and 0.29 (25%) in RPBE. In rev-vdW-DF2, all of them were too strong. RPBE's error is mostly that of NH₃ and two alkanes, which it binds too weakly or not at all. In rev-vdW-DF2, 7 differences between them of over 0.2 eV (0.61 on average) were 25% off, and 100% had the right sign. So rev-vdW-DF2 missed our pass mark (0.2 eV and 25%, with differences under 50% off and 85% right in sign). Trends between faces are barely tested. No measured case had a halogen, a precursor or a large ligand, or was on Mo or a compound.", "Against the 7 densest layers seen in vacuum on Ru and Rh, the mean absolute error was 0.10 of a layer (17% of the mean size) in rev-vdW-DF2, 0.14 (23%) in r²SCAN+rVV10, 0.10 (17%) in optB88-vdW and 0.08 (14%) in RPBE. Ours end where one more molecule binds by under 30 kT, partly at assumed temperatures, and Cl's and Br's were 56% and 31% too dense in rev-vdW-DF2, though slow sticking may limit the measured ones. Against 2 measured falls of binding with coverage on Ru, the mean absolute error was 0.18 eV (41% of the mean size) in rev-vdW-DF2, 0.15 (34%) in r²SCAN+rVV10, 0.18 (40%) in optB88-vdW and 0.07 (16%) in RPBE. So rev-vdW-DF2 met our pass mark (20% in the layers, and 0.2 eV and 50% in the falls). No measured case was of a large ligand, or on Mo or a compound.", "For 42 random fragments and faces, a search twice as long from another seed differed by 0.010 eV a copy on average over 216 counts (4% of their mean change with coverage), and 0.24 at worst, where no atom of the slab had moved by over 0.8 Å. Where one had, it was 0.037 eV a copy on average over 69 counts (11% of their mean change with coverage), and 0.23 at worst.", "In 54 random cases with no spin in the narrower cells, VASP's r²SCAN+rVV10 gave the changes in a copy's mean energy with coverage within 0.011 eV of this program's on average (2.4% of their mean size), and 0.05 eV at worst."], "search": "At each count the learned potential PET-MAD began 64 to 96 relaxations, of ordered and random arrangements and of changes to the lowest. Another learned potential also ranked the lowest, with short anneals. DFT relaxed up to 5 of each count, and a lower one may exist.", "reaction": "2 CH4(g) → CH3C* + 2.5 H2(g)", "how_to_read": "A further copy's energy is the mean for those added since the row before. Structures have z from the clean slab's highest atom, and leave out H. Distances between copies leave out H. Only the last listed copy vibrates, with everything else still, and it needn't be a typical one.", "clean_face_in_rev-vdW-DF2": {"sides_Å": [[11.48, 0.0], [-4.77, 9.32]], "repeats_of_its_smallest_cell": 2, "work_function_eV": 4.4, "highest_atoms_Å": "Si 4.94 3.32 -0.71; Si 2.56 7.98 -0.71; Si -0.15 2.08 -0.71; Si -2.54 6.73 -0.71; Hf 2.24 3.33 -0.88; Hf -0.15 7.99 -0.88; Hf 7.37 4.53 -0.87; Hf 4.98 9.19 -0.87; Hf 4.35 5.90 -0.44; Hf 6.74 1.24 -0.44; Hf -0.80 4.75 -0.43; Hf 1.59 0.09 -0.43; Si 1.60 5.85 -0.01; Si 3.99 1.19 -0.01; Si 6.65 7.20 0.00; Si 9.04 2.55 0.00"}, "layers": [{"copies": 1, "per_nm²": 0.9, "each_further_copy_eV": {"rev-vdW-DF2": 1.65, "r²SCAN+rVV10": 1.83, "optB88-vdW": 1.64, "RPBE": 2.43, "range": "0.79 eV, 42% of their mean size (0.19 eV without RPBE)", "signs": "agree"}, "in_rev-vdW-DF2": {"copies_by_their_bonds": {"C to 1 Hf; C to 2 Hf and 1 Si; H to 1 Hf": 1}, "bonds_to_the_slab_Å": {"C–Hf": "2.17 to 2.62", "C–Si": "1.89", "H–Hf": "2.20"}, "mean_bader_charge_e": -1.48, "work_function_eV": 4.19, "largest_move_of_a_slab_atom_Å": 0.14, "the_last_copy's_wavenumbers_cm-1": "158 205 257 382 428 448 979 994 1081 1338 1388 1487 2352 2939 2996", "structure_Å": "C 6.27 5.65 0.78; C 5.40 5.50 2.00"}}, {"copies": 2, "per_nm²": 1.9, "each_further_copy_eV": {"rev-vdW-DF2": 1.56, "r²SCAN+rVV10": 1.74, "optB88-vdW": 1.57, "RPBE": 2.36, "range": "0.80 eV, 44% of their mean size (0.18 eV without RPBE)", "signs": "agree"}, "mean_of_all_copies_eV": {"rev-vdW-DF2": 1.61, "r²SCAN+rVV10": 1.78, "optB88-vdW": 1.6, "RPBE": 2.39}, "in_rev-vdW-DF2": {"copies_by_their_bonds": {"C to 1 Hf; C to 2 Hf and 1 Si; H to 1 Hf": 2}, "bonds_to_the_slab_Å": {"C–Hf": "2.14 to 2.73", "C–Si": "1.87", "H–Hf": "2.28"}, "to_the_nearest_other_copy_Å": "4.34", "mean_bader_charge_e": -1.48, "work_function_eV": 4.04, "largest_move_of_a_slab_atom_Å": 0.16, "the_last_copy's_wavenumbers_cm-1": "166 174 225 382 404 474 974 987 1114 1320 1384 1443 2445 2925 2981", "structure_Å": "C 2.52 1.62 0.84; C 2.31 2.67 1.87; C 0.14 6.28 0.84; C -0.08 7.33 1.87"}}, {"copies": 4, "per_nm²": 3.7, "each_further_copy_eV": {"rev-vdW-DF2": 1.64, "r²SCAN+rVV10": 1.84, "optB88-vdW": 1.62, "RPBE": 2.44, "range": "0.82 eV, 44% of their mean size (0.22 eV without RPBE)", "signs": "agree"}, "mean_of_all_copies_eV": {"rev-vdW-DF2": 1.62, "r²SCAN+rVV10": 1.81, "optB88-vdW": 1.61, "RPBE": 2.41}, "in_rev-vdW-DF2": {"copies_by_their_bonds": {"C to 1 Hf; C to 2 Hf and 1 Si; H to 1 Hf": 4}, "bonds_to_the_slab_Å": {"C–Hf": "2.18 to 2.62", "C–Si": "1.88", "H–Hf": "2.18"}, "to_the_nearest_other_copy_Å": "4.82", "mean_bader_charge_e": -1.5, "work_function_eV": 3.62, "largest_move_of_a_slab_atom_Å": 0.19, "the_last_copy's_wavenumbers_cm-1": "158 205 254 384 433 463 982 995 1086 1329 1391 1491 2299 2932 2987", "structure_Å": "C 8.74 1.04 0.80; C 7.85 0.86 2.00; C 6.35 5.70 0.80; C 5.46 5.51 2.00; C 2.59 1.83 0.80; C 1.93 1.22 2.00; C 0.21 6.48 0.80; C -0.46 5.88 2.00"}}, {"copies": 6, "per_nm²": 5.6, "each_further_copy_eV": {"rev-vdW-DF2": 2.19, "r²SCAN+rVV10": 2.38, "optB88-vdW": 2.14, "RPBE": 3.03, "range": "0.89 eV, 37% of their mean size (0.24 eV without RPBE)", "signs": "agree"}, "mean_of_all_copies_eV": {"rev-vdW-DF2": 1.81, "r²SCAN+rVV10": 2.0, "optB88-vdW": 1.79, "RPBE": 2.62}, "in_rev-vdW-DF2": {"copies_by_their_bonds": {"C to 1 Hf; C to 2 Hf and 1 Si; H to 1 Hf": 4, "C to 2 Hf and 1 Si": 2}, "bonds_to_the_slab_Å": {"C–Hf": "2.15 to 2.71", "C–Si": "1.82 to 1.85", "H–Hf": "2.21 to 2.25"}, "to_the_nearest_other_copy_Å": "3.03 to 3.46", "mean_bader_charge_e": -1.51, "work_function_eV": 3.56, "largest_move_of_a_slab_atom_Å": 0.28, "the_last_copy_is_bonded": "C to 1 Hf; C to 2 Hf and 1 Si; H to 1 Hf", "the_last_copy's_wavenumbers_cm-1": "153 206 288 379 459 520 988 1000 1101 1334 1391 1477 2333 2919 2971", "structure_Å": "C 0.21 6.35 0.85; C -0.09 7.39 1.87; C 8.68 0.97 0.77; C 7.84 0.76 1.98; C 8.97 4.21 0.87; C 8.91 4.48 2.37; C 2.59 1.69 0.85; C 2.30 2.73 1.87; C 6.58 8.87 0.87; C 6.53 9.14 2.36; C 6.30 5.63 0.77; C 5.46 5.41 1.98"}}, {"copies": 7, "per_nm²": 6.5, "each_further_copy_eV": {"rev-vdW-DF2": 2.4, "r²SCAN+rVV10": 2.6, "optB88-vdW": 2.26, "RPBE": 3.12, "range": "0.86 eV, 33% of their mean size (0.34 eV without RPBE)", "signs": "agree"}, "mean_of_all_copies_eV": {"rev-vdW-DF2": 1.89, "r²SCAN+rVV10": 2.09, "optB88-vdW": 1.86, "RPBE": 2.69}, "in_rev-vdW-DF2": {"copies_by_their_bonds": {"C to 2 Hf and 1 Si": 5, "C to 1 Hf; C to 2 Hf and 1 Si; H to 1 Hf": 2}, "bonds_to_the_slab_Å": {"C–Hf": "2.15 to 2.68", "C–Si": "1.83 to 1.87", "H–Hf": "2.18 to 2.30"}, "to_the_nearest_other_copy_Å": "3.10 to 3.24", "mean_bader_charge_e": -1.48, "work_function_eV": 3.71, "largest_move_of_a_slab_atom_Å": 0.32, "the_last_copy_is_bonded": "C to 2 Hf and 1 Si", "the_last_copy's_wavenumbers_cm-1": "138 169 270 322 366 492 955 989 1044 1339 1416 1422 2876 2916 2977", "structure_Å": "C 6.34 5.59 0.76; C 5.47 5.48 1.96; C 2.55 1.90 0.81; C 2.37 2.43 2.23; C 0.28 6.40 0.89; C 0.05 6.48 2.39; C -4.89 8.76 0.84; C -4.11 8.88 2.12; C 8.67 1.04 0.90; C 8.88 0.76 2.38; C 9.12 4.23 0.92; C 8.77 4.31 2.39; C 5.31 0.20 0.88; C 5.56 0.34 2.37"}}, {"copies": 8, "per_nm²": 7.5, "each_further_copy_eV": {"rev-vdW-DF2": 2.54, "r²SCAN+rVV10": 2.67, "optB88-vdW": 2.55, "RPBE": 3.77, "range": "1.23 eV, 43% of their mean size (0.13 eV without RPBE)", "signs": "agree"}, "mean_of_all_copies_eV": {"rev-vdW-DF2": 1.98, "r²SCAN+rVV10": 2.16, "optB88-vdW": 1.94, "RPBE": 2.83}, "in_rev-vdW-DF2": {"copies_by_their_bonds": {"C to 2 Hf and 1 Si": 4, "C to 1 Hf; C to 2 Hf and 1 Si; H to 1 Hf": 4}, "bonds_to_the_slab_Å": {"C–Hf": "2.16 to 2.69", "C–Si": "1.83 to 1.86", "H–Hf": "2.34"}, "to_the_nearest_other_copy_Å": "3.05", "mean_bader_charge_e": -1.48, "work_function_eV": 3.57, "largest_move_of_a_slab_atom_Å": 0.33, "the_last_copy_is_bonded": "C to 1 Hf; C to 2 Hf and 1 Si; H to 1 Hf", "the_last_copy's_wavenumbers_cm-1": "171 210 341 375 461 513 964 1004 1071 1361 1378 1441 2605 2930 2984", "structure_Å": "C 2.58 1.87 0.87; C 2.50 2.18 2.35; C 6.38 5.66 0.87; C 6.60 5.41 2.35; C 0.19 6.52 0.87; C 0.11 6.84 2.35; C 5.28 0.24 0.83; C 5.83 0.80 2.11; C 6.63 8.80 0.83; C 7.41 8.90 2.11; C 9.02 4.14 0.83; C 9.80 4.24 2.11; C 8.76 1.00 0.87; C 8.98 0.75 2.35; C 2.89 4.90 0.83; C 3.44 5.46 2.11"}}, {"copies": 9, "per_nm²": 8.4, "each_further_copy_eV": {"rev-vdW-DF2": 3.08, "r²SCAN+rVV10": 3.27, "optB88-vdW": 3.06, "RPBE": 4.38, "range": "1.32 eV, 38% of their mean size (0.21 eV without RPBE)", "signs": "agree"}, "mean_of_all_copies_eV": {"rev-vdW-DF2": 2.1, "r²SCAN+rVV10": 2.28, "optB88-vdW": 2.07, "RPBE": 3.0}, "in_rev-vdW-DF2": {"copies_by_their_bonds": {"C to 2 Hf and 1 Si": 4, "C to 1 Hf; C to 2 Hf and 1 Si; H to 1 Hf": 3, "C to 3 Hf and 1 Si": 1, "C to 1 Hf and 2 Si": 1}, "bonds_to_the_slab_Å": {"C–Hf": "2.13 to 2.78", "C–Si": "1.80 to 1.92", "H–Hf": "2.27 to 2.31"}, "to_the_nearest_other_copy_Å": "2.99 to 3.17", "mean_bader_charge_e": -1.5, "work_function_eV": 3.62, "largest_move_of_a_slab_atom_Å": 0.33, "the_last_copy_is_bonded": "C to 2 Hf and 1 Si", "the_last_copy's_wavenumbers_cm-1": "248 265 330 358 405 510 970 1001 1040 1344 1420 1443 2875 2959 3004", "structure_Å": "C 5.99 3.66 0.53; C 5.57 3.46 1.97; C 2.36 1.83 0.71; C 1.47 1.48 1.86; C 5.18 7.70 0.83; C 4.69 7.16 2.13; C 5.18 0.21 0.83; C 5.89 0.36 2.14; C 9.12 4.27 0.88; C 8.66 4.31 2.33; C -3.09 7.64 0.65; C -2.69 7.58 2.09; C 8.77 1.13 0.96; C 9.25 0.99 2.40; C 0.17 6.47 0.88; C 0.23 6.62 2.39; C 2.82 4.81 0.90; C 2.53 4.51 2.36"}}, {"copies": 10, "per_nm²": 9.4, "each_further_copy_eV": {"rev-vdW-DF2": 3.82, "r²SCAN+rVV10": 4.13, "optB88-vdW": 3.77, "RPBE": 5.03, "range": "1.26 eV, 30% of their mean size (0.36 eV without RPBE)", "signs": "agree"}, "mean_of_all_copies_eV": {"rev-vdW-DF2": 2.27, "r²SCAN+rVV10": 2.47, "optB88-vdW": 2.24, "RPBE": 3.2}, "in_rev-vdW-DF2": {"copies_by_their_bonds": {"C to 2 Hf and 1 Si": 7, "C to 3 Hf and 1 Si": 1, "C to 1 Hf and 2 Si": 1, "C to 1 Hf; C to 2 Hf and 1 Si; H to 1 Hf": 1}, "bonds_to_the_slab_Å": {"C–Hf": "2.14 to 2.77", "C–Si": "1.80 to 1.89", "H–Hf": "2.24"}, "to_the_nearest_other_copy_Å": "2.71 to 3.18", "mean_bader_charge_e": -1.48, "work_function_eV": 3.71, "largest_move_of_a_slab_atom_Å": 0.42, "the_last_copy_is_bonded": "C to 2 Hf and 1 Si", "the_last_copy's_wavenumbers_cm-1": "233 276 348 369 393 528 974 985 1066 1345 1429 1440 2924 2967 3008", "structure_Å": "C 2.70 1.72 1.01; C 2.73 1.79 2.53; C 5.95 3.79 0.45; C 5.80 3.28 1.85; C -2.94 7.71 0.57; C -2.57 7.71 2.03; C 2.89 4.89 0.84; C 3.52 5.26 2.14; C 5.39 7.67 0.98; C 5.60 7.66 2.49; C 8.97 4.27 0.81; C 8.71 4.35 2.31; C 0.31 2.86 0.44; C -0.02 2.39 1.84; C 0.19 6.45 0.84; C 0.26 6.09 2.32; C 5.40 0.18 0.88; C 5.50 -0.06 2.37; C 8.65 1.06 0.89; C 8.55 0.81 2.38"}}, {"copies": 11, "per_nm²": 10.3, "each_further_copy_eV": {"rev-vdW-DF2": 4.31, "r²SCAN+rVV10": 4.58, "optB88-vdW": 4.43, "RPBE": 6.14, "range": "1.83 eV, 38% of their mean size (0.27 eV without RPBE)", "signs": "agree"}, "mean_of_all_copies_eV": {"rev-vdW-DF2": 2.46, "r²SCAN+rVV10": 2.66, "optB88-vdW": 2.44, "RPBE": 3.47}, "in_rev-vdW-DF2": {"copies_by_their_bonds": {"C to 2 Hf and 1 Si": 5, "C to 1 Hf; C to 2 Hf and 1 Si; H to 1 Hf": 2, "C to 1 Hf; C to 3 Hf and 1 Si; H to 1 Hf": 2, "C to 2 Hf and 2 Si": 2}, "bonds_to_the_slab_Å": {"C–Hf": "2.11 to 2.84", "C–Si": "1.77 to 2.09", "H–Hf": "2.21 to 2.24"}, "to_the_nearest_other_copy_Å": "2.67 to 3.03", "mean_bader_charge_e": -1.49, "work_function_eV": 3.64, "largest_move_of_a_slab_atom_Å": 0.46, "the_last_copy_is_bonded": "C to 2 Hf and 1 Si", "the_last_copy's_wavenumbers_cm-1": "229 259 322 399 426 590 951 981 1001 1355 1439 1471 2968 3002 3032", "structure_Å": "C 8.95 1.31 0.81; C 8.24 1.37 2.13; C -1.74 7.41 0.30; C -2.19 7.71 1.70; C 3.68 8.03 0.39; C 3.59 7.55 1.79; C 2.66 4.93 1.00; C 2.42 4.92 2.50; C 6.70 8.91 0.85; C 6.47 8.99 2.35; C -0.07 3.16 0.38; C 0.03 2.69 1.81; C 6.23 5.79 0.96; C 6.44 5.74 2.47; C 8.80 4.42 0.83; C 9.54 4.82 2.06; C 0.71 9.18 0.86; C 0.73 8.71 2.31; C 5.78 2.79 0.43; C 5.52 3.04 1.91; C 2.78 1.68 1.00; C 2.82 1.67 2.55"}}, {"copies": 12, "per_nm²": 11.2, "each_further_copy_eV": {"rev-vdW-DF2": 4.33, "r²SCAN+rVV10": 4.53, "optB88-vdW": 4.35, "RPBE": 5.56, "range": "1.23 eV, 26% of their mean size (0.20 eV without RPBE)", "signs": "agree"}, "mean_of_all_copies_eV": {"rev-vdW-DF2": 2.61, "r²SCAN+rVV10": 2.82, "optB88-vdW": 2.6, "RPBE": 3.64}, "in_rev-vdW-DF2": {"copies_by_their_bonds": {"C to 2 Hf and 1 Si": 5, "C to 2 Hf and 2 Si": 2, "C to 1 Hf; C to 3 Hf and 1 Si; H to 1 Hf": 2, "C to 1 Hf; C to 2 Hf and 1 Si; H to 1 Hf": 2, "C to 1 Hf and 1 Si": 1}, "bonds_to_the_slab_Å": {"C–Hf": "2.06 to 2.67", "C–Si": "1.79 to 2.05", "H–Hf": "2.13 to 2.25"}, "to_the_nearest_other_copy_Å": "2.72 to 2.99", "mean_bader_charge_e": -1.45, "work_function_eV": 3.49, "largest_move_of_a_slab_atom_Å": 0.56, "the_last_copy_is_bonded": "C to 1 Hf and 1 Si", "the_last_copy's_wavenumbers_cm-1": "210 305 332 384 460 624 944 1005 1066 1337 1426 1455 2879 2922 2974", "structure_Å": "C 8.81 1.28 1.18; C 9.05 1.14 2.67; C -2.52 7.74 0.38; C -2.35 7.35 1.82; C 3.59 8.07 0.27; C 3.56 7.54 1.65; C 2.99 4.83 0.81; C 2.84 4.67 2.32; C 6.45 9.11 0.82; C 7.09 9.42 2.13; C 0.60 2.89 0.35; C 0.15 3.15 1.73; C 6.32 5.94 0.93; C 6.16 6.07 2.46; C 8.97 4.29 0.94; C 8.88 4.25 2.45; C 0.25 6.35 0.94; C 0.30 6.52 2.46; C 0.59 9.14 0.81; C 1.22 9.44 2.12; C 5.84 2.73 0.42; C 5.74 3.23 1.84; C 3.00 1.56 1.22; C 3.07 1.57 2.73"}}], "denser_layers": "With 13 copies PET-MAD's relaxations left no such layer: two copies came within bonding distance (64 starts). DFT didn't try that count. So the last row is where the search ended, and a real layer may saturate before or after it.", "whether_the_methods_agree_on_further_copies": {"margin_eV": 0.05, "on_each_member's_sign": {"agree": 10, "disagree": 0}, "on_each_pair's_order": {"agree": 43, "disagree": 0, "too_close_to_tell": 2}}, "run_times": ["a search for a fragment's layers with the learned potential PET-MAD (118 atoms): 4,344 s on 16 vCPUs (Intel Xeon).", "anneals by molecular dynamics, and relaxations with a learned potential, and not DFT, 10 runs (53 to 108 atoms): 106 to 136 s each on one shared H100.", "relaxations with a learned potential, and not DFT, 10 runs (53 to 108 atoms): 1 to 2 s each on one shared H100.", "rev-vdW-DF2 relaxation of a slab in our DFT code, 43 runs (48 to 108 atoms): 65 to 459 s each on 16 vCPUs (AMD EPYC, Intel Xeon).", "rev-vdW-DF2 single point on a slab in our DFT code, with a search for lower electronic states, 12 runs (48 to 108 atoms): 25 to 537 s each on 16 vCPUs (AMD EPYC, Intel Xeon).", "r²SCAN+rVV10 single point on a slab in our DFT code, with a search for lower electronic states, 11 runs (48 to 108 atoms): 88 to 207 s each on 16 vCPUs (AMD EPYC, Intel Xeon).", "optB88-vdW single point on a slab in our DFT code, with a search for lower electronic states, 11 runs (48 to 108 atoms): 40 to 106 s each on 16 vCPUs (AMD EPYC, Intel Xeon).", "RPBE single point on a slab in our DFT code, with a search for lower electronic states, 11 runs (48 to 108 atoms): 24 to 106 s each on 16 vCPUs (AMD EPYC, Intel Xeon).", "rev-vdW-DF2 force constants of an adsorbate by finite differences in our DFT code, 10 runs (53 to 108 atoms): 299 to 910 s each on 16 vCPUs (AMD EPYC, Intel Xeon)."]}